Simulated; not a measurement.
{"property": "XPS core-level shifts at a defect", "host": "monoclinic HfO₂", "formula": "HfO2", "space_group": "P2_1/c", "defect": "Sn on a site of Hf next to W on a site of Hf", "symbol": "Sn_Hf–W_Hf(+2)", "charge": 2, "series": ["Core-level shifts of Sn in monoclinic HfO₂", "Core-level shifts of W in monoclinic HfO₂", "Core-level shifts of the host's atoms around a guest on a site of Hf next to W on a site of Hf in monoclinic HfO₂"], "method": "Every value is calculated by DFT, and not measured, in the plane-wave PAW program VASP 6.6.1. The cell has 144 sites, on a lattice from r²SCAN in our DFT code, with one mean-value k-point, a cutoff of 410 eV and the PAW files Hf_sv_GW, O, Sn_d and W_sv. The start is the lowest state of this charge in an earlier search of many sites, shapes and spins, in r²SCAN and HSE06. Its relaxation is in the meta-GGA r²SCAN, as a closed shell. That state's bonds, charges and core levels are used to choose at most three atoms, within 5.5 Å of the defect. On that structure, r²SCAN, the screened hybrid HSE06 and the GGA PBEsol give each one's binding energy as the difference of two total energies (ΔSCF), without and with a whole core hole. Its electron leaves the cell, the valence electrons relax, and the atoms and the other core electrons are held. The hole has no spin, and there is no spin–orbit coupling. Such an energy holds a constant of the PAW file, so only its shift is given, from a reference in the same supercell. Our own code aligns each cell with the perfect one by its far atoms' core levels, and takes out the potential of a charged defect's images, as Kumagai and Oba's point charges (Phys. Rev. B 89, 195205) in the crystal's calculated static permittivity. Bader charges are from critic2, with the smooth valence density summed in the whole density's basins, so they can differ from all-electron ones. The warm-ups start from neutral atoms' density, which in a charged cell draws a harmless warning from VASP's mixer (BRMIX).", "definitions": "A positive shift is to a higher binding energy. It's that between two peaks of one sample, with one Fermi level, in the limit of few defects. A defect that moves the Fermi level also moves all the peaks together, which isn't counted. A charged defect's own potential is counted, with no screening by free carriers or by a nearby defect of the other sign. The initial-state part is from the Kohn–Sham core level in the ground state, and the screening part is the rest, which is negative where the electrons screen the hole better than at the reference. The final state is the one that an SCF with a closed shell reached, and there are no satellites, widths or intensities. Few atoms lie beside a dilute defect, so a shift doesn't show that its peak could be seen. A small v is a vacancy.", "lab_check": "This method missed its lab check, whose mark was a mean miss of 25%. On 36 shifts of a host's atom with one or two known bonds changed, r²SCAN's mean miss was 0.63 eV, or 56% of the measured shifts' mean size (59% in HSE06 and 52% in PBEsol). Of the 34 that were measured at 0.3 eV or more, it gave 33 the right sign and 1 almost no shift, but it gave the smaller shift of Si–H in silicon the wrong sign. All are lines of O, C, Si, Ge or As, so no metal's line was checked, and none was measured at a lone defect in a bulk crystal. They are of the same bond at a surface, at an interface or in a film, where its strain, screening and charge differ. Our shift was too large in 13 of the 14 where our defect was charged (mostly O–H), and too small in 15 of the 22 where it was neutral. On 6 shifts between two forms of a guest, mostly in heavily doped or implanted samples, r²SCAN's mean miss was 2.55 eV (89%), with every sign right. Most of that miss is from two shifts in SiO₂ between forms of opposite charge, which it made about 2.5 times too large.", "known_error": "In our tests in r²SCAN, a cell about twice as large moved 35 shifts at 16 charged defects by a mean 0.02 eV (1.5% of their mean size) and at most 0.08, and 12 shifts at 6 neutral ones by a mean 0.04 eV (6%) and at most 0.15, at a deep defect in silicon. A cutoff of 600 eV with harder PAW files for the light elements moved 20 shifts by a mean 0.01 eV (0.7%). Like atoms' core levels in the perfect cells differ by up to 0.04 eV, and mostly by under 0.01, so a shift of under 0.1 eV means little. Searching 61 defects again, with three times the random moves, found a lower state at 7 of their 183 stable charges (4%).", "lines": [{"line": "Sn 3d", "atom": "Sn1", "which": "the defect's own Sn", "neighbours_in_r²SCAN": "6 O at 2.01 to 2.16 Å", "Bader_charge_in_r²SCAN_e": 2.56, "against": "the line of Sn_Hf(0) in the same crystal", "shift_eV": {"r²SCAN": 0.35, "HSE06": 0.35, "PBEsol": 0.35}, "agreement_between_methods": "The three methods agree on the sign. They span 0.00 eV, or 0% of their mean size.", "parts_in_r²SCAN_eV": {"initial_state": 0.34, "screening": 0.01}, "alignment_and_images_included_in_r²SCAN_eV": 0.34, "reference_sites_in_r²SCAN": [{"neighbours": "7 O at 2.04 to 2.39 Å", "Bader_charge_e": 2.56}]}, {"line": "W 4f", "atom": "W2", "which": "the defect's own W", "neighbours_in_r²SCAN": "7 O at 1.87 to 2.23 Å", "Bader_charge_in_r²SCAN_e": 3.05, "against": "the line of W_Hf(+2) in the same crystal", "shift_eV": {"r²SCAN": -0.12, "HSE06": -0.13, "PBEsol": -0.11}, "agreement_between_methods": "The three methods agree on the sign. They span 0.02 eV, or 17% of their mean size.", "parts_in_r²SCAN_eV": {"initial_state": -0.14, "screening": 0.02}, "alignment_and_images_included_in_r²SCAN_eV": 0.0, "reference_sites_in_r²SCAN": [{"neighbours": "7 O at 1.87 to 2.19 Å", "Bader_charge_e": 3.05}]}, {"line": "O 1s", "atom": "O8", "which": "the O whose bonds the defect changes most, or one of several such, which is on or near a site of its own, 2.0 Å from the nearest part of the defect", "neighbours_in_r²SCAN": "1 W at 2.04 Å, 1 Sn at 2.09 Å and 1 Hf at 2.14 Å", "Bader_charge_in_r²SCAN_e": -1.21, "against": "the line of O on the same kind of site in the perfect crystal", "shift_eV": {"r²SCAN": 0.94, "HSE06": 1.0, "PBEsol": 0.88}, "shift_from_the_mean_line_of_all_its_sites_eV": {"r²SCAN": 0.7, "HSE06": 0.74, "PBEsol": 0.64}, "agreement_between_methods": "The three methods agree on the sign. They span 0.12 eV, or 13% of their mean size.", "parts_in_r²SCAN_eV": {"initial_state": 1.24, "screening": -0.3}, "alignment_and_images_included_in_r²SCAN_eV": 0.36, "reference_sites_in_r²SCAN": [{"share": 0.5, "neighbours": "4 Hf at 2.14 to 2.25 Å", "Bader_charge_e": -1.35, "shift_from_the_mean_eV": 0.24}, {"is_this_atom's": true, "share": 0.5, "neighbours": "3 Hf at 2.04 to 2.14 Å", "Bader_charge_e": -1.29, "shift_from_the_mean_eV": -0.24}]}], "structure_in_r²SCAN": {"shape": "One Sn lies on a 7-fold site of Hf, with 6 O at 2.01 to 2.16 Å. One W lies on a 7-fold site of Hf, with 7 O at 1.87 to 2.23 Å. Those two atoms are 3.54 Å apart.", "largest_force_eV_per_Å": 0.03, "triplet_above_the_closed_shell_at_this_structure_and_k_point_eV": 3.14, "nearest_and_most_shifted_atoms": {"columns": "atom, x, y and z (Å from the defect's middle), Bader charge (e), and initial-state shift (eV; Hf 4f, O 1s, Sn 3d and W 4f) from its own site in the perfect crystal, or for one of the defect's own atoms from its reference", "rows": ["Sn1 -0.184 -1.099 1.374 +2.56 +0.34", "W2 0.184 1.099 -1.374 +3.05 -0.14", "O3 1.316 -0.246 -2.017 -1.15 +1.72", "O4 1.745 2.172 -1.067 -1.18 +1.29", "O5 -1.356 0.221 -0.595 -1.21 +1.00", "O6 -0.401 2.489 -2.642 -1.25 +1.19", "O7 1.545 -2.103 1.572 -1.29 +0.50", "O8 0.834 0.483 0.455 -1.21 +1.24", "O9 -0.914 -2.346 -0.119 -1.32 +0.70", "O10 0.564 -0.326 3.163 -1.29 +0.43", "O11 -1.759 0.063 2.153 -1.34 +0.51", "O12 -1.296 -2.576 2.482 -1.34 +0.46", "O13 -0.870 0.116 -2.993 -1.28 +0.79", "O14 -0.833 2.669 -0.153 -1.31 +0.49", "Hf15 2.273 -1.459 3.479 +2.65 +0.24", "Hf16 2.641 1.554 0.863 +2.66 +0.60"]}, "references": {"Sn_Hf(0)": "One Sn lies on a 7-fold site of Hf, with 7 O at 2.04 to 2.39 Å.", "W_Hf(+2)": "One W lies on a 7-fold site of Hf, with 7 O at 1.87 to 2.19 Å."}, "primitive_cell_Å": ["5.1136 0.0000 -0.0068", "0.0000 5.1816 0.0000", "-0.8647 0.0000 5.2237"], "supercell_matrix": [[-1, 2, -1], [1, 2, 1], [2, -1, -1]], "nearest_image_Å": 12.4}, "run_times": ["r²SCAN relaxation in VASP, with core levels and a triplet's single point, 3 runs (144 atoms): 991 to 1,245 s each on 16 vCPUs (AMD EPYC, Intel Xeon).", "r²SCAN relaxation of the perfect cell in VASP, with core levels and Bader charges (144 atoms): 341 s on 16 vCPUs (AMD EPYC).", "r²SCAN single point in VASP, and its Bader charges in critic2, 4 runs (144 atoms): 239 to 274 s each on 16 vCPUs (AMD EPYC, Intel Xeon).", "r²SCAN single points without a core hole and with each, in VASP, from a semilocal warm-up, 4 runs (144 atoms): 508 to 891 s each on 16 vCPUs (AMD EPYC, Intel Xeon).", "HSE06 single point without a core hole, in VASP, from a semilocal warm-up, 4 runs (144 atoms): 1,089 to 1,899 s each on 16 vCPUs (AMD EPYC, Intel Xeon).", "HSE06 single point with a core hole, in VASP, from a semilocal warm-up, 7 runs (144 atoms): 1,254 to 1,843 s each on 16 vCPUs (AMD EPYC, Intel Xeon).", "PBEsol single points without a core hole and with each, in VASP, from a semilocal warm-up, 4 runs (144 atoms): 199 to 692 s each on 16 vCPUs (AMD EPYC).", "PBEsol single point without a core hole, in VASP, from a semilocal warm-up (144 atoms): 222 s on 16 vCPUs (AMD EPYC)."]}